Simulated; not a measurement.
{"formula": "SrIn2Sn6", "space_group": "Cmmm", "property": "Mössbauer parameters", "of": {"nucleus": "119Sn"}, "method": {"name": "r²SCAN", "program": "dft", "known_error": "In our tests its isomer shifts missed 27 measured ones by 0.12 mm/s on average, and its splittings were typically a quarter off, and too large for tin(II)."}, "notes": ["The parameters are for atoms at rest. Velocities are for the γ ray of 23.87 keV. The splitting has the sign of eQVzz, for the excited level's tabulated quadrupole moment Q of −132 mb (Stone, IAEA, INDC(NDS)-0833, 2021). A site's number counts its element's sites in the structure's order.", "The isomer shift is against CaSnO₃ or SnO₂, from the density at the nucleus by a straight line that is fitted to the measured shifts of 27 sites. How well it ranks similar crystals hasn't been tested.", "Spin–orbit coupling is left out, which can move the gradients at and beside In and Sn. In our tests it moved some heavy elements' by next to nothing, and Bi's in Bi₂Se₃ by over half.", "Where the asymmetry is near 1, the signs and Vzz's axis say little.", "The remaining notes are on the crystal's structure and ground state.", "r²SCAN puts grey tin, the reference for Sn, about 0.1 eV per atom too far below white tin, the metal (against the real difference in Mehl et al., arXiv:2010.07168). So a metal's formation energy can be about 0.1 eV too high for each Sn atom, as our fit to measured intermetallics also finds, with a wide scatter. That changes its energy above the hull only where elemental Sn is a competing phase."], "structure": {"cell": {"a": 11.213, "b": 13.836, "c": 3.297}, "sites": [["Sr", "2a", 0, 0, 0], ["In", "4i", 0, 0.3686, 0], ["Sn", "4h", 0.2943, 0, 0.5], ["Sn", "8q", 0.1447, 0.1878, 0.5]], "relaxed_in": "r²SCAN", "starting_structure": "a calculated one from the Alexandria database"}, "values": {"sites": {"Sn1": {"isomer_shift_mm_per_s": 2.59, "quadrupole_splitting_mm_per_s": -0.45, "Vzz_1e21_V_per_m2": 4.82, "asymmetry": 0.94, "Vzz_axis": "along c (towards a neighbouring Sn)"}, "Sn2": {"isomer_shift_mm_per_s": 2.45, "quadrupole_splitting_mm_per_s": 0.95, "Vzz_1e21_V_per_m2": -11.0, "asymmetry": 0.52, "Vzz_axis": "at 23° to its shortest bond (to Sn)"}}, "mean_isomer_shift_mm_per_s": 2.49}, "ground_state": {"method": "r²SCAN", "program": "dft", "energy_above_hull_meV_per_atom": 167, "magnetic_order": "none"}, "notes_on_the_results": {"notes": ["By Löwdin's projections, Sn1's valence shell holds 1.54 s and 2.45 p electrons, of which the p orbital along the axis of Vzz holds 0.78 electrons, and the two across it 0.83 each on average; Sn2's valence shell holds 1.49 s and 2.49 p electrons, of which the p orbital along the axis of Vzz holds 0.91 electrons, and the two across it 0.79 each on average. These counts move charge from anions to cations, so they compare only between sites with like neighbours, and to about 0.03 electron. In our tests an imbalance of under 0.2 electron followed the gradient poorly. In a few test crystals an s electron was worth about +3.6 mm/s of shift, and a p electron −0.4."]}, "run_times": {"this_property": ["r²SCAN single point with electric field gradients, 2 runs (9 atoms): 9 s (720 k-points) and 16 s (1,536 k-points) on 16 vCPUs (AMD EPYC).", "r²SCAN single point (9 atoms, 384 k-points): 39 s on 4 vCPUs (Intel Xeon).", "Together these used 9.3 vCPU-minutes."]}}